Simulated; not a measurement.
{"material": "amorphous Si₃₇Hf₃₄Al₂₉ oxide", "family": "amorphous high-κ oxides", "design": {"base": "Hf", "second": "Al", "second_percent": 29, "third": "Si", "third_percent": 37, "fourth": null, "fourth_percent": 0, "nitrogen": 0}, "nominal_atomic_percent": {"Al": 10.16, "Hf": 11.91, "O": 64.97, "Si": 12.96}, "method": "The learned potential PET-MAD-S 1.6 cooled 6 melts of about 100 atoms (starting temperature 4000 to 4500 K) at 88 to 99 K/ps, with its pressure corrected to DFT's, to 45% of their starting temperature, and then to 300 K in a few ps. r²SCAN+rVV10 then relaxed each glass's atoms and volume at 0 K. Springs kept the hot anions from pairing. So fast a quench leaves more disorder than a real glass has, and the composition may really crystallise or unmix. VASP then calculated the cells in r²SCAN+rVV10 at one k-point, without spin. A cell counts as relaxed if no force is over 0.15 eV/Å. A learned potential proposes how the ions follow a strain or a field, and directions in which it slides are pinned. That can leave one cell's modulus a fifth too high. The moduli are Voigt's averages, an upper bound. Neighbours are counted within 1.32 times the cation's usual distance to its three nearest anions, and their means are over the cations. The mean bond length averages each kind of bond's median. The formation energy is from the elements' crystals and molecules, whose runs had their own cutoff and k-meshes, with no correction. The electrons' responses are plain r²SCAN's. The spectrum is of independent electrons on a finer mesh, with the empty bands raised by HSE06's shift. Tauc's line is fitted where α is 30,000 to 200,000 per cm, and no gap is given where it ends well below the cells' lowest transitions. The index is at 633 nm, from ε∞ in a finite field, with that spectrum's dispersion.", "check_against_measurements": {"summary": "Against measurements on dense films and bulk glasses of oxides and oxynitrides, this method's mean error, and its root-mean-square error in a change, were: density 1% low and 5% (45 cases); Young's modulus 18% low and 21% (29 cases); index 1% high and 3% (34 cases); dielectric constant κ 3% low and 37% (76 cases); Tauc gap 13% low and 23% (31 cases, and 1 with no value). Over amorphous materials of all sorts, they were 1% high and 2% for 50 bond lengths, and 1% high and 13% for 53 coordination numbers. No formation energy or thermal conductivity was compared.", "properties": {"density": {"bar": "met", "least_change_taken_as_resolved": "12%"}, "Young's modulus": {"bar": "missed, with an error in a change of 21% (23% among films), against a bar of 11% and 64% for predicting no change", "least_change_taken_as_resolved": "26%"}, "refractive index": {"bar": "missed, with an error in a change of 4.1% among films, against a bar of 3.5% and 19% for predicting no change", "least_change_taken_as_resolved": "7%"}, "dielectric constant κ": {"bar": "missed, with an error in a change of 37% (45% among films), against a bar of 15% and 90% for predicting no change", "least_change_taken_as_resolved": "57%"}, "Tauc gap": {"bar": "missed, with an error in a change of 23%, against a bar of 9% and 39% for predicting no change", "least_change_taken_as_resolved": "26%"}, "mean bond length": {"bar": "missed, with an error in a change of 2.7% among films, against a bar of 2% and 22% for predicting no change", "least_change_taken_as_resolved": "4%"}, "mean coordination number": {"bar": "missed, with an error in a change of 13% (15% among films), against a bar of 10% and 69% for predicting no change", "least_change_taken_as_resolved": "17%"}}}, "density_g_per_cm3": {"mean": 4.941, "standard_error": 0.053, "cells": 6}, "youngs_modulus_gpa": {"mean": 102.486, "standard_error": 4.39, "cells": 5}, "refractive_index": {"mean": 1.736, "standard_error": 0.012, "cells": 4}, "static_dielectric_constant": {"mean": 9.276, "standard_error": 0.633, "cells": 4}, "tauc_gap_ev": {"mean": 5.991, "standard_error": 0.078, "cells": 4}, "mean_coordination": {"mean": 4.829, "standard_error": 0.027, "cells": 6}, "mean_bond_length_angstrom": {"mean": 1.877, "standard_error": 0.002, "cells": 6}, "formation_energy_ev_per_atom": {"mean": -3.262, "standard_error": 0.004, "cells": 6}, "reuss_lower_bound_on_youngs_modulus_gpa": 93.241, "neighbours": {"Al": {"O": {"number": 4.417, "median_distance_angstrom": 1.798}}, "Hf": {"O": {"number": 6.042, "median_distance_angstrom": 2.106}}, "O": {"Al": {"number": 0.679, "median_distance_angstrom": 1.798}, "Hf": {"number": 1.115, "median_distance_angstrom": 2.106}, "Si": {"number": 0.805, "median_distance_angstrom": 1.626}}, "Si": {"O": {"number": 4.026, "median_distance_angstrom": 1.626}}}, "spectrum": {"note": "Near and below the gap it includes the defect states that so fast a quench leaves.", "photon_energy_ev": [5.0, 5.5, 6.0, 6.5, 7.0, 7.5, 8.0, 8.5, 9.0], "epsilon_2": [0.0, 0.003, 0.027, 0.198, 0.555, 1.258, 2.007, 2.492, 2.612]}, "notes_on_the_results": {"remarks": ["Cell 4 gave no elastic constants. They came out unstable, which this method's noise can cause.", "HSE06's highest filled and lowest empty levels at Γ, which may be a defect's, lie 5.88, 5.71, 5.73, 5.14 eV apart in the cells. It puts the six levels on each side of the gap 1.18 eV further apart, on average, than r²SCAN does.", "Tauc's line is fitted to the cells' mean r²SCAN spectrum of independent electrons, raised by that much, where α is 30,000 to 200,000 cm⁻¹. α first reaches 10,000 cm⁻¹ at 6.25 eV and 100,000 cm⁻¹ at 7.05 eV.", "The cells' own indices are 1.705, 1.740, 1.735, 1.762, and those cells' mean density is 4.950 g/cm³."]}, "run_times": ["melt and quench on the learned potential PET-MAD-S 1.6 (with VASP's single points, to correct its pressure), 6 runs (100 atoms): 3,083 to 7,931 s each on 4 vCPUs (AMD EPYC, Intel Xeon).", "r²SCAN+rVV10 relaxation in VASP, 6 runs (100 atoms): 306 to 965 s each on 16 vCPUs (AMD EPYC, Intel Xeon).", "r²SCAN response to a field in VASP, 4 runs (100 atoms): 1,214 to 2,269 s each on 16 vCPUs (AMD EPYC).", "r²SCAN+rVV10 force constants in VASP, 4 runs (100 atoms): 539 to 1,454 s each on 16 vCPUs (AMD EPYC).", "r²SCAN+rVV10 elastic constants in VASP, 5 runs (100 atoms): 689 to 1,258 s each on 16 vCPUs (AMD EPYC, Intel Xeon).", "HSE06 levels in VASP, 4 runs (100 atoms): 107 to 260 s each on 16 vCPUs (AMD EPYC, Intel Xeon).", "r²SCAN optical spectrum in VASP, 4 runs (100 atoms): 483 to 681 s each on 16 vCPUs (AMD EPYC).", "r²SCAN+rVV10 elastic constants in VASP, with no result: 2,049 s on 16 vCPUs (AMD EPYC)."]}